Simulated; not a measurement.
{"formula": "ZrVO4", "space_group": "C2/m", "property": "shifts of the vibrations at Γ with pressure", "method": {"name": "harmonic modes at Γ, from force constants by displacements in r²SCAN+U, in cells with 2% less and more volume, with the shape and atoms relaxed, in the same magnetic order", "program": "The DFT code, with our own scripts for the modes and their slopes", "known_error": "We haven't tested a magnet's slopes against measurement, but in 14 insulators without moments, half of 62 measured slopes, all under 10 cm⁻¹ per GPa, were met within 0.4."}, "notes": ["A Grüneisen parameter is −d ln ν/d ln V, and a slope is that times the frequency over the bulk modulus, both at zero pressure and 0 K.", "In our tests, two codes' Grüneisen parameters differed by up to 0.15 for lines above 170 cm⁻¹, and mostly by up to 0.4 for those from 90 to 150, and none under 90 was compared. For a line near 90 cm⁻¹ that pressure softens fast, they were −5.9 and −4.4.", "Polar modes are taken at their transverse frequencies.", "The cell's angles change too, so the axes' changes needn't add up to the volume's.", "The remaining notes are on the crystal's structure and ground state.", "r²SCAN+U can choose the wrong magnetic order, or give one to a crystal that really has none.", "A U can give moments to a compound with one d electron that really has none, as it does the metal SrVO₃, and VO₂, whose ions really pair."], "caution": "The crystal's structure or ground state is in some doubt; see the notes after the results.", "structure": {"cell": {"a": 12.787, "b": 3.865, "c": 6.688, "beta": 107.46}, "sites": [["Zr", "4i", 0.1047, 0, 0.2123], ["V", "4i", 0.1951, 0, 0.7961], ["O", "4i", 0.0608, 0, 0.8799], ["O", "4i", 0.1284, 0, 0.5388], ["O", "4i", 0.2654, 0, 0.1387], ["O", "4i", 0.3448, 0, 0.7664]], "relaxed_in": "r²SCAN+U (U = 1 eV on V)", "starting_structure": "a calculated one from the Alexandria database"}, "values": {"highest_mode_slope_cm-1_per_GPa": 4.8, "highest_mode_gruneisen_parameter": 0.74, "least_gruneisen_parameter_of_modes_from_50_cm-1": null, "modes": [{"frequency_cm-1": 107, "symmetry": "Bg", "allowed_in": "Raman", "gruneisen_parameter": -0.9, "slope_cm-1_per_GPa": -0.7, "kinetic_energy_and_motion": "Zr 70%"}, {"frequency_cm-1": 117, "symmetry": "Ag", "allowed_in": "Raman", "gruneisen_parameter": -0.7, "slope_cm-1_per_GPa": -0.6, "kinetic_energy_and_motion": "Zr 57%, V 26%, O 17%"}, {"frequency_cm-1": 142, "symmetry": "Ag", "allowed_in": "Raman", "gruneisen_parameter": null, "slope_cm-1_per_GPa": null, "kinetic_energy_and_motion": "O 67%, Zr 29%"}, {"frequency_cm-1": 156, "symmetry": "Bg", "allowed_in": "Raman", "gruneisen_parameter": -1.2, "slope_cm-1_per_GPa": -1.4, "kinetic_energy_and_motion": "O 57%, V 29%"}, {"frequency_cm-1": 177, "symmetry": "Au", "allowed_in": "infrared", "gruneisen_parameter": -0.85, "slope_cm-1_per_GPa": -1.1, "kinetic_energy_and_motion": "O 49%, Zr 32%, V 19%"}, {"frequency_cm-1": 196, "symmetry": "Bu", "allowed_in": "infrared", "gruneisen_parameter": -0.37, "slope_cm-1_per_GPa": -0.5, "kinetic_energy_and_motion": "O 59%, Zr 29%"}, {"frequency_cm-1": 197, "symmetry": "Bg", "allowed_in": "Raman", "gruneisen_parameter": -2.61, "slope_cm-1_per_GPa": -3.7, "kinetic_energy_and_motion": "O 97%"}, {"frequency_cm-1": 197, "symmetry": "Ag", "allowed_in": "Raman", "gruneisen_parameter": 0.13, "slope_cm-1_per_GPa": 0.2, "kinetic_energy_and_motion": "V 45%, Zr 30%, O 25%"}, {"frequency_cm-1": 208, "symmetry": "Au", "allowed_in": "infrared", "gruneisen_parameter": -1.03, "slope_cm-1_per_GPa": -1.6, "kinetic_energy_and_motion": "O 56%, V 32%"}, {"frequency_cm-1": 253, "symmetry": "Bu", "allowed_in": "infrared", "gruneisen_parameter": -1.42, "slope_cm-1_per_GPa": -2.6, "kinetic_energy_and_motion": "O 79%"}, {"frequency_cm-1": 255, "symmetry": "Bg", "allowed_in": "Raman", "gruneisen_parameter": -0.14, "slope_cm-1_per_GPa": -0.3, "kinetic_energy_and_motion": "V 54%, O 41%"}, {"frequency_cm-1": 273, "symmetry": "Ag", "allowed_in": "Raman", "gruneisen_parameter": 0.34, "slope_cm-1_per_GPa": 0.7, "kinetic_energy_and_motion": "O 70%, V 18%"}, {"frequency_cm-1": 276, "symmetry": "Au", "allowed_in": "infrared", "gruneisen_parameter": -1.21, "slope_cm-1_per_GPa": -2.4, "kinetic_energy_and_motion": "O 82%, V 17%"}, {"frequency_cm-1": 287, "symmetry": "Bu", "allowed_in": "infrared", "gruneisen_parameter": 3.0, "slope_cm-1_per_GPa": 6.3, "kinetic_energy_and_motion": "O 63%, Zr 26%"}, {"frequency_cm-1": 319, "symmetry": "Bu", "allowed_in": "infrared", "gruneisen_parameter": 0.85, "slope_cm-1_per_GPa": 2.0, "kinetic_energy_and_motion": "O 67%, Zr 19%"}, {"frequency_cm-1": 332, "symmetry": "Ag", "allowed_in": "Raman", "gruneisen_parameter": 2.76, "slope_cm-1_per_GPa": 6.7, "kinetic_energy_and_motion": "O 48%, Zr 33%, V 19%"}, {"frequency_cm-1": 371, "symmetry": "Ag", "allowed_in": "Raman", "gruneisen_parameter": 0.87, "slope_cm-1_per_GPa": 2.3, "kinetic_energy_and_motion": "O 49%, Zr 27%, V 24%"}, {"frequency_cm-1": 389, "symmetry": "Bu", "allowed_in": "infrared", "gruneisen_parameter": 0.99, "slope_cm-1_per_GPa": 2.8, "kinetic_energy_and_motion": "V 44%, O 38%, Zr 17%"}, {"frequency_cm-1": 401, "symmetry": "Au", "allowed_in": "infrared", "gruneisen_parameter": 3.33, "slope_cm-1_per_GPa": 9.7, "kinetic_energy_and_motion": "O 88%"}, {"frequency_cm-1": 405, "symmetry": "Ag", "allowed_in": "Raman", "gruneisen_parameter": 1.2, "slope_cm-1_per_GPa": 3.5, "kinetic_energy_and_motion": "O 90%"}, {"frequency_cm-1": 442, "symmetry": "Ag", "allowed_in": "Raman", "gruneisen_parameter": 0.39, "slope_cm-1_per_GPa": 1.3, "kinetic_energy_and_motion": "O 71%, V 27%"}, {"frequency_cm-1": 442, "symmetry": "Bu", "allowed_in": "infrared", "gruneisen_parameter": 1.16, "slope_cm-1_per_GPa": 3.7, "kinetic_energy_and_motion": "O 71%, V 27%"}, {"frequency_cm-1": 487, "symmetry": "Bu", "allowed_in": "infrared", "gruneisen_parameter": 1.36, "slope_cm-1_per_GPa": 4.8, "kinetic_energy_and_motion": "O 89%"}, {"frequency_cm-1": 497, "symmetry": "Ag", "allowed_in": "Raman", "gruneisen_parameter": 1.04, "slope_cm-1_per_GPa": 3.8, "kinetic_energy_and_motion": "O 95%; stretches V–O"}, {"frequency_cm-1": 510, "symmetry": "Bg", "allowed_in": "Raman", "gruneisen_parameter": 2.33, "slope_cm-1_per_GPa": 8.6, "kinetic_energy_and_motion": "O 94%"}, {"frequency_cm-1": 515, "symmetry": "Bu", "allowed_in": "infrared", "gruneisen_parameter": 0.92, "slope_cm-1_per_GPa": 3.4, "kinetic_energy_and_motion": "O 88%"}, {"frequency_cm-1": 525, "symmetry": "Ag", "allowed_in": "Raman", "gruneisen_parameter": 1.13, "slope_cm-1_per_GPa": 4.3, "kinetic_energy_and_motion": "O 90%"}, {"frequency_cm-1": 618, "symmetry": "Au", "allowed_in": "infrared", "gruneisen_parameter": 1.58, "slope_cm-1_per_GPa": 7.1, "kinetic_energy_and_motion": "O 94%"}, {"frequency_cm-1": 634, "symmetry": "Bg", "allowed_in": "Raman", "gruneisen_parameter": 1.45, "slope_cm-1_per_GPa": 6.7, "kinetic_energy_and_motion": "O 96%"}, {"frequency_cm-1": 667, "symmetry": "Bu", "allowed_in": "infrared", "gruneisen_parameter": 1.04, "slope_cm-1_per_GPa": 5.0, "kinetic_energy_and_motion": "O 97%"}, {"frequency_cm-1": 680, "symmetry": "Ag", "allowed_in": "Raman", "gruneisen_parameter": 1.44, "slope_cm-1_per_GPa": 7.2, "kinetic_energy_and_motion": "O 94%; stretches V–O"}, {"frequency_cm-1": 864, "symmetry": "Bu", "allowed_in": "infrared", "gruneisen_parameter": 0.74, "slope_cm-1_per_GPa": 4.6, "kinetic_energy_and_motion": "O 87%; stretches V–O"}, {"frequency_cm-1": 887, "symmetry": "Ag", "allowed_in": "Raman", "gruneisen_parameter": 0.74, "slope_cm-1_per_GPa": 4.8, "kinetic_energy_and_motion": "O 84%, V 16%; stretches V–O"}], "bulk_modulus_GPa": 137, "percent_change_of_axes_for_1_percent_of_volume": {"a": 0.23, "b": 0.43, "c": 0.18}}, "ground_state": {"method": "r²SCAN+U", "program": "dft", "energy_above_hull_meV_per_atom": 56, "magnetic_order": "antiferromagnetic", "kind_of_order_is_decided_in_this_method": false}, "notes_on_the_results": {"notes": ["The line at 142 cm⁻¹ moves too unevenly on the two sides to have a single slope. Squeezing and stretching give Grüneisen parameters of 0.48 and −1.44. Any other figure for such a line is the mean of the two sides', and counts as no value.", "A separate calculation of its harmonic spectrum, by frozen waves, found no imaginary mode at its own wavevectors.", "The remaining notes are on the crystal's structure and ground state.", "Another structure of this formula, one from Alexandria in space group P2/c, lies 51 meV per atom below the crystal.", "The magnetic order is undecided, since the lowest states are too close to rank with confidence.", "The gap depends on the order: in r²SCAN+U and on the same k-points, another state, with a net moment of 1.0 μB per formula unit, has a gap that is 0.08 eV narrower."]}, "run_times": {"this_property": ["r²SCAN+U relaxation in a fixed cell, 9 runs (24 atoms, 120 k-points, spin-polarised): from 26 s (3 steps) to 50 s (7 steps) on 16 vCPUs (AMD EPYC), summing to 5.7 min.", "r²SCAN+U finite-difference Γ-point phonons with their ground state, 3 runs (24 atoms, 60 k-points, spin-polarised): 4.7 to 5.6 min each on 16 vCPUs (AMD EPYC), summing to 16 min.", "Together these used 5.7 vCPU-hours."]}}